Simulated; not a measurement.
{"formula": "Nb6MoMn", "space_group": "I4/mmm", "property": "surface energy and work function", "of": {"face": "(1 0 1)", "termination": "half a plane of Mn, with Nb at 0.53 Å beneath it as cut"}, "method": {"name": "r²SCAN on a slab", "program": "dft", "known_error": "In our r²SCAN tests on four faces of Fe and Ni, work functions were 0.25 to 1.0 eV too low, and Fe's mean surface energy matched measurement; other magnets' are untested."}, "notes": ["The slab was started in the crystal's magnetic order, and no other was tried at the face.", "The surface stress is rough: in our test on one face of a metal, it went from 0.8 to 1.9 N/m with the mesh and the thickness.", "The moments are sizes, for each element's outermost atoms, however deep those lie. Each is within a sphere whose radius is about 0.4 of its atom's shortest bond, so a change in that bond at the face changes the value by that alone.", "The cut leaves half of one plane on each side, and a face that ends in a whole plane can have very different values.", "The cut breaks 34.9 Nb–Nb (2.82 to 3.25 Å), 15.9 Nb–Mn (2.78 to 3.20 Å), 6.3 Mo–Mn (3.25 Å) and 6.3 Nb–Mo (2.78 Å) bonds per nm², for the two new faces together.", "The slab is bare and stoichiometric. A learned potential (PET-OMat) chose its cut and starting positions, from which r²SCAN relaxed it. A reconstruction may have been missed, and no other thickness was tried.", "The remaining notes are on the crystal's structure and ground state.", "r²SCAN can give a metal moments that are too large, or that the real one lacks, and can choose the wrong order."], "caution": "The crystal's structure or ground state is in some doubt; see the notes after the results.", "values": {"surface_energy_J_per_m2": 2.48, "work_function_eV": 4.01, "tensile_surface_stress_averaged_over_directions_N_per_m": 2.6, "outer_atoms_move_out_from_slab_middle_A": {"Mn": -0.09}, "moment_within_spheres_of_topmost_atoms_μB": {"Mn": 4.03}, "their_moment_within_spheres_in_the_crystal_μB": {"Mn": 2.93}}, "structure": {"cell": {"a": 4.591, "c": 12.932}, "sites": [["Nb", "4e", 0, 0, 0.2524], ["Nb", "8g", 0, 0.5, 0.1216], ["Mo", "2a", 0, 0, 0], ["Mn", "2b", 0, 0, 0.5]], "relaxed_in": "r²SCAN", "starting_structure": "a calculated one from the Alexandria database", "slab": {"atoms": 96, "thickness_A": 13.0, "surface_cell": {"a": 9.18, "b": 14.47, "gamma": 108.5}}}, "ground_state": {"method": "r²SCAN", "program": "dft", "energy_above_hull_meV_per_atom": 45, "magnetic_order": "antiferromagnetic"}, "notes_on_the_results": {"notes": ["Another cut of this face gives 2.59 J/m², as the mean of its two sides.", "Another cut of this face gives 2.53 J/m², as the mean of its two sides.", "The remaining notes are on the crystal's structure and ground state.", "Against the structure on which the magnetic orders were first compared, the lowest one's relaxation strains the crystal by up to 1.3%."]}, "run_times": {"this_property": ["The learned potential PET-OMat, first guess at the structure, which DFT may not use (16 atoms): 7 s on 4 vCPUs (Intel Xeon).", "The learned potential PET-OMat, screening and relaxations of candidate slabs, 3 runs (at most 96 atoms): from 64 s (1 face) to 2.4 min (13 faces) on 16 vCPUs, summing to 5.1 min.", "r²SCAN relaxation in a fixed cell, 4 runs (spin-polarised, cell with vacuum): from 4.7 min (32 atoms, 36 k-points, 5 steps) to 19 min (96 atoms, 12 k-points, 6 steps) on 16 vCPUs (Intel Xeon), summing to 41 min.", "r²SCAN relaxation in a fixed cell (96 atoms, 12 k-points, spin-polarised, cell with vacuum, 6 steps): 18 min on 32 vCPUs (Intel Xeon).", "r²SCAN single point, 9 runs (spin-polarised): from 2.8 min (16 atoms, 891 k-points) to 24 min (96 atoms, 24 k-points, cell with vacuum) on 16 vCPUs (Intel Xeon), summing to 80 min.", "Together these used 43 vCPU-hours.", "These runs were for 5 cuts of its faces together."]}}